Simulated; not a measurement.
{"material": "Fd-3m Ca₂Nb₂O₇(110) on Pnma GeSe(001)", "family": "junctions of semiconductors and insulators", "design": {"substrate": "GeSe", "film": "Ca2Nb2O7", "fit": 1}, "method": "One abrupt interface between two stoichiometric slabs in vacuum, at 0 K, with the film strained to the substrate. The bulk runs that line the slabs up are on that build too, but HSE06's edges are from an earlier one, and keep the places that they have there against the middle of r²SCAN+rVV10's gap. Indices are on the axes of each space group's standard setting. Each crystal was relaxed beforehand in r²SCAN+rVV10 in VASP. The learned potential PET-MAD ranked its faces and endings, and with D3 chose the arrangement, and but for magnetic metals and some other magnets set the film's thinning and inner displacements and each slab's far face, which DFT at first holds as they are. On earlier builds of our DFT code (PAW, 480 eV, dipole correction), r²SCAN+rVV10 first relaxed up to 6 Å on each side of the interface, and the same atoms of each slab alone, for up to three pairs of endings. The reported pair is the one that then had the highest work of separation less the cost of its two cuts, which is the potential's less what the bare slabs gain in DFT. Our DFT code's own optimiser moved every atom of the film, in the joined cell and alone, and the substrate's outer layers in the joined cell. The bare substrate stayed as it was. Band edges are those of the unstrained bulk crystals in HSE06, plus any spin–orbit shift, lined up by the atoms' potentials in each slab's middle, and followed to the interface along any field there. The spin–orbit shifts of GeSe and Ca₂Nb₂O₇ are from r²SCAN in VASP.", "check_against_measurements": {"summary": "The valence offsets were compared with published measurements on 103 pairs, whatever face was measured, and the conduction offsets on 40, many of them derived from measured gaps. They were 0.91 and 0.93 eV off (root mean square). Half of the valence offsets were within 0.38 eV, but 19 missed by over 1 eV, and the worst by 3.9 eV. Sorted afterwards, those with a face that is said to be made neutral by a partly filled plane, or with a warning of a field, did no better than predicting no change, and those with a gap of over 6 eV were about 1.2 eV off. The work and the dipole are unchecked. About a fifth of the library was added after this comparison: most of its magnets, ordered alloys and semimetals, every crystal of over 24 atoms, and those with Pr, Nd or a noble gas.", "properties": {"valence offset": {"bar": "missed, with a mean error in a change of 0.92 eV, against a bar of 0.35 and 1.76 for predicting no change", "least_change_taken_as_resolved": "0.95 eV"}, "conduction offset": {"bar": "missed, with a mean error in a change of 0.70 eV, against a bar of 0.35 and 1.42 for predicting no change", "least_change_taken_as_resolved": "0.95 eV"}}}, "known_limit": "Our DFT code often warns that a k-mesh, which is shifted off Γ, lacks the crystal's symmetry. For 107 bulk crystals with that warning, the HSE06 gaps were within 0.1 eV of VASP's. Its effect on the slabs is untested.", "warnings": ["Nothing tests how far the two crystals would react in time, or whether this interface could be grown. Other faces, endings or oxygen contents can give very different values."], "caution": "Some of these results are doubtful; see the notes after them.", "substrate": {"formula": "GeSe", "space_group": "Pnma", "lattice_lengths_A": [10.904, 3.785, 4.571], "face": "(001)", "cells_in_the_ending": 1, "outer_planes_before_relaxing": "Ge, Se₂ at 1.8 Å, Ge at 2.3 Å", "on_the_relaxed_bare_face": "each element's outermost atom lies at a depth of 0.0 Å for Ge and 1.3 Å for Se", "hse06_gap_eV": 1.33, "r2scan_rvv10_gap_without_spin_orbit_coupling_eV": 1.04, "spin_orbit_coupling_included": true, "bare_ionisation_energy_eV": 4.86, "bare_electron_affinity_eV": 3.53}, "film": {"formula": "Ca2Nb2O7", "space_group": "Fd-3m", "lattice_lengths_A": [10.415, 10.415, 10.415], "face": "(110)", "cells_in_the_ending": 1, "outer_planes_before_relaxing": "O₂, CaNb at 0.4 Å, O₂ at 0.8 Å, Ca₂Nb₂O₆ at 2.3 Å (the cut goes through a plane of O₄, and leaves it partly filled, with O₂)", "on_the_relaxed_bare_face": "each element's outermost atom lies at a depth of 0.0 Å for O, 0.8 Å for Nb and 0.9 Å for Ca", "note": "The lattice lengths are the unstrained crystal's, and the bare levels the strained film's.", "hse06_gap_eV": 2.93, "r2scan_rvv10_gap_without_spin_orbit_coupling_eV": 2.0, "spin_orbit_coupling_included": true, "bare_ionisation_energy_eV": 6.38, "bare_electron_affinity_eV": 3.45}, "fit": "1 cell of Ca₂Nb₂O₇(110) on 2 of GeSe(001), with [1-10] along [010], in 82.6 Å² and 190 atoms; the film is strained by +4.7% and +2.8% in the plane, and started at −1.9% along its normal", "values": {"valence_offset_eV": -1.94, "conduction_offset_eV": -0.35, "work_of_separation_J_per_m2": 0.68, "shortest_distance_across_A": 1.81, "interface_dipole_eV": -0.43, "alignment": "staggered (type II), with the lower conduction edge in Ca₂Nb₂O₇ and the higher valence edge in GeSe"}, "standard_errors": {}, "definitions": {"valence_offset_eV": "The film's valence edge less the substrate's.", "conduction_offset_eV": "The film's conduction edge less the substrate's.", "work_of_separation_J_per_m2": "The energy to part the interface into two relaxed slabs, with the film still strained.", "shortest_distance_across_A": "The shortest distance between an atom of the substrate and one of the film.", "interface_dipole_eV": "How far joining raises the film's levels against the substrate's, from where a common vacuum level puts them."}, "search": ["the learned potential PET-MAD, with D3's dispersion, relaxed 32 placings, and has a work of separation of 0.66 J/m² for this one", "GeSe ends, before relaxing and in one cell of its face, in Ge, Se₂ at 1.8 Å, Ge at 2.3 Å", "Ca₂Nb₂O₇ ends, before relaxing and in one cell of its face, in O₂, CaNb at 0.4 Å, O₂ at 0.8 Å, Ca₂Nb₂O₆ at 2.3 Å (the cut goes through a plane of O₄, and leaves it partly filled, with O₂)"], "other_endings": [], "bonding": "shortest distance across 1.81 Å (O–Ge, the film's atom first); contacts within 1.17 times their covalent radii and 0.7 Å of both atoms' shortest: O–Ge 1.2 per nm² at 1.81 Å, Nb–Ge 2.4 per nm² at 2.80–3.08 Å, Ca–Ge 1.2 per nm² at 2.98 Å, Ca–Se 1.2 per nm² at 3.21 Å", "structure": {"cell_A": [[7.571, 0.0, 0.0], [0.0, 10.904, 0.0], [0.0, 0.0, 56.0]], "symbols": "Ge Se Se Ge Ge Se Se Ge Ge Se Se Ge Ge Se Se Ge Ge Se Se Ge Ge Se Se Ge Ge Se Se Ge Ge Se Se Ge Ge Se Se Ge Ge Se Se Ge Ge Se Se Ge Ge Se Se Ge Ge Se Se Ge Ge Se Se Ge Ge Se Se Ge Ge Se Se Ge Ge Se Se Ge Ge Se Se Ge Ge Se Se Ge Ge Se Se Ge O O Ca Nb O O Ca Ca Nb Nb O O O O O O O O O O Ca Ca Nb Nb O O O O Ca Ca Nb Nb O O O O O O O O O O Ca Ca Nb Nb O O O O Ca Ca Nb Nb O O O O O O O O O O Ca Ca Nb Nb O O O O Ca Ca Nb Nb O O O O O O O O O O Ca Ca Nb Nb O O O O Ca Ca Nb Nb O O O O O O O O Ca Nb O O", "substrate_atoms": 80, "positions_from_the_learned_potential_A": [[2.84, 0.51, 6.87], [0.95, 1.53, 8.23], [2.84, 9.2, 8.15], [0.94, 4.1, 8.69], [0.94, 9.58, 9.83], [2.84, 3.81, 10.36], [0.95, 7.09, 10.44], [2.84, 1.29, 11.01], [2.84, 6.82, 12.14], [0.95, 1.61, 12.7], [2.84, 9.29, 12.8], [0.95, 4.11, 13.28], [0.95, 9.56, 14.51], [2.84, 3.84, 14.99], [0.95, 7.06, 15.09], [2.84, 1.34, 15.57], [2.84, 6.8, 16.79], [0.95, 1.61, 17.27], [2.84, 9.29, 17.37], [0.95, 4.11, 17.85], [0.95, 9.56, 19.08], [2.84, 3.84, 19.56], [0.95, 7.06, 19.66], [2.84, 1.34, 20.14], [2.84, 6.8, 21.36], [0.95, 1.61, 21.84], [2.84, 9.29, 21.95], [0.95, 4.11, 22.43], [0.95, 9.56, 23.65], [2.84, 3.84, 24.13], [0.96, 7.05, 24.16], [2.82, 1.39, 24.88], [2.85, 6.71, 25.88], [0.98, 1.71, 26.62], [2.88, 9.27, 26.38], [0.91, 4.27, 27.22], [0.96, 9.39, 27.99], [2.78, 4.07, 29.04], [0.79, 7.05, 28.61], [2.75, 6.46, 29.87], [6.62, 0.51, 6.87], [4.73, 1.53, 8.23], [6.62, 9.2, 8.15], [4.73, 4.1, 8.69], [4.73, 9.58, 9.83], [6.62, 3.81, 10.36], [4.73, 7.09, 10.44], [6.62, 1.29, 11.01], [6.63, 6.82, 12.14], [4.73, 1.61, 12.7], [6.62, 9.29, 12.8], [4.73, 4.11, 13.28], [4.73, 9.56, 14.51], [6.62, 3.84, 14.99], [4.73, 7.06, 15.09], [6.62, 1.34, 15.57], [6.62, 6.8, 16.79], [4.73, 1.61, 17.27], [6.62, 9.29, 17.37], [4.73, 4.11, 17.85], [4.73, 9.56, 19.08], [6.62, 3.84, 19.56], [4.73, 7.06, 19.66], [6.62, 1.34, 20.14], [6.62, 6.8, 21.36], [4.73, 1.61, 21.84], [6.62, 9.29, 21.95], [4.73, 4.11, 22.43], [4.73, 9.56, 23.65], [6.62, 3.84, 24.13], [4.73, 7.04, 24.16], [6.64, 1.39, 24.93], [6.63, 6.66, 25.8], [4.7, 1.64, 26.6], [6.62, 9.25, 26.39], [4.69, 4.15, 27.21], [4.76, 9.31, 28.02], [6.59, 3.71, 28.83], [4.75, 6.98, 28.55], [6.19, 5.36, 30.75], [3.21, 0.48, 48.76], [6.16, 0.47, 49.13], [0.85, 10.68, 48.16], [4.78, 10.59, 48.29], [6.44, 9.1, 47.88], [3.66, 8.84, 47.98], [6.84, 2.69, 46.29], [2.93, 2.62, 46.41], [6.7, 8.2, 46.29], [3.06, 8.19, 46.33], [1.02, 1.17, 46.52], [4.87, 3.65, 46.26], [5.0, 7.38, 46.2], [1.21, 8.71, 46.58], [4.97, 0.46, 46.54], [1.14, 4.28, 46.52], [6.48, 9.5, 44.98], [7.4, 6.61, 45.34], [2.62, 6.56, 45.37], [3.44, 9.46, 45.02], [4.83, 5.34, 44.79], [1.15, 10.88, 44.61], [4.93, 0.12, 44.64], [1.11, 5.18, 44.94], [3.46, 1.24, 44.34], [2.61, 3.93, 44.28], [7.3, 3.95, 44.28], [6.36, 1.28, 44.29], [3.04, 8.1, 42.87], [6.81, 8.14, 42.88], [3.01, 2.74, 42.81], [6.82, 2.66, 42.74], [4.94, 6.77, 42.89], [1.15, 9.45, 42.89], [1.16, 1.95, 42.9], [4.94, 3.35, 42.91], [1.18, 6.08, 42.92], [4.96, 10.09, 42.93], [2.6, 4.01, 41.5], [3.52, 1.28, 41.54], [6.38, 1.3, 41.51], [7.29, 4.01, 41.51], [1.11, 10.83, 41.08], [4.95, 5.42, 41.07], [1.14, 5.56, 41.05], [4.84, 10.73, 41.09], [7.28, 6.74, 40.7], [6.36, 9.46, 40.68], [3.49, 9.47, 40.7], [2.59, 6.75, 40.69], [6.82, 2.65, 39.26], [3.02, 2.69, 39.27], [6.8, 8.19, 39.2], [3.04, 8.11, 39.13], [1.15, 1.32, 39.28], [4.94, 4.0, 39.28], [4.94, 7.41, 39.29], [1.15, 8.8, 39.3], [4.97, 0.63, 39.31], [1.17, 4.64, 39.32], [6.39, 9.46, 37.89], [7.31, 6.74, 37.93], [2.59, 6.75, 37.9], [3.5, 9.47, 37.9], [4.9, 5.38, 37.47], [1.16, 10.87, 37.46], [4.93, 0.11, 37.44], [1.06, 5.28, 37.48], [3.5, 1.29, 37.09], [2.57, 4.01, 37.07], [7.28, 4.02, 37.09], [6.38, 1.29, 37.08], [2.97, 8.03, 35.76], [6.77, 8.15, 35.81], [2.87, 2.75, 35.66], [6.71, 2.75, 35.63], [4.92, 6.76, 35.65], [1.13, 9.39, 35.73], [1.16, 1.92, 35.68], [4.93, 3.35, 35.72], [1.17, 5.91, 35.63], [4.99, 10.04, 35.71], [2.71, 3.94, 34.19], [3.54, 1.29, 34.36], [6.4, 1.29, 34.3], [7.25, 3.94, 34.29], [1.15, 10.81, 34.02], [4.86, 5.57, 33.81], [1.12, 5.38, 33.63], [4.88, 0.04, 34.01], [7.25, 6.61, 33.3], [6.47, 9.47, 33.59], [3.4, 9.5, 33.61], [2.55, 6.64, 33.34], [7.01, 2.48, 32.15], [2.95, 2.74, 31.96], [6.78, 8.3, 32.19], [3.13, 8.27, 32.18], [1.3, 1.28, 32.22], [5.28, 4.21, 31.8], [4.89, 7.48, 32.32], [1.12, 8.72, 32.05], [4.99, 0.45, 32.17], [1.09, 4.35, 32.09], [6.26, 9.26, 30.73], [3.43, 9.43, 30.76], [1.43, 0.02, 30.47], [5.02, 0.08, 30.26], [3.55, 1.17, 30.06], [6.59, 0.97, 30.11]], "relaxed_positions_A": [[2.84, 0.51, 6.87], [0.95, 1.53, 8.23], [2.84, 9.2, 8.15], [0.94, 4.1, 8.69], [0.94, 9.58, 9.83], [2.84, 3.81, 10.36], [0.95, 7.09, 10.44], [2.84, 1.29, 11.01], [2.84, 6.82, 12.14], [0.95, 1.61, 12.7], [2.84, 9.29, 12.8], [0.95, 4.11, 13.28], [0.95, 9.56, 14.51], [2.84, 3.84, 14.99], [0.95, 7.06, 15.09], [2.84, 1.34, 15.57], [2.84, 6.8, 16.79], [0.95, 1.61, 17.27], [2.84, 9.29, 17.37], [0.95, 4.11, 17.85], [0.95, 9.56, 19.08], [2.84, 3.84, 19.56], [0.95, 7.06, 19.66], [2.84, 1.34, 20.14], [2.84, 6.8, 21.36], [0.95, 1.61, 21.84], [2.84, 9.29, 21.95], [0.95, 4.11, 22.43], [0.95, 9.56, 23.65], [2.84, 3.84, 24.13], [0.96, 7.05, 24.19], [2.8, 1.4, 24.9], [2.86, 6.72, 25.91], [0.97, 1.77, 26.64], [2.87, 9.3, 26.38], [0.88, 4.34, 27.24], [0.94, 9.38, 28.01], [2.77, 4.07, 29.02], [0.75, 7.02, 28.58], [2.74, 6.47, 29.86], [6.62, 0.51, 6.87], [4.73, 1.53, 8.23], [6.62, 9.2, 8.15], [4.73, 4.1, 8.69], [4.73, 9.58, 9.83], [6.62, 3.81, 10.36], [4.73, 7.09, 10.44], [6.62, 1.29, 11.01], [6.63, 6.82, 12.14], [4.73, 1.61, 12.7], [6.62, 9.29, 12.8], [4.73, 4.11, 13.28], [4.73, 9.56, 14.51], [6.62, 3.84, 14.99], [4.73, 7.06, 15.09], [6.62, 1.34, 15.57], [6.62, 6.8, 16.79], [4.73, 1.61, 17.27], [6.62, 9.29, 17.37], [4.73, 4.11, 17.85], [4.73, 9.56, 19.08], [6.62, 3.84, 19.56], [4.73, 7.06, 19.66], [6.62, 1.34, 20.14], [6.62, 6.8, 21.36], [4.73, 1.61, 21.84], [6.62, 9.29, 21.95], [4.73, 4.11, 22.43], [4.73, 9.56, 23.65], [6.62, 3.84, 24.13], [4.73, 7.04, 24.19], [6.64, 1.41, 24.95], [6.64, 6.68, 25.83], [4.69, 1.67, 26.62], [6.63, 9.28, 26.37], [4.67, 4.17, 27.22], [4.75, 9.33, 28.01], [6.58, 3.73, 28.86], [4.75, 6.97, 28.51], [6.13, 5.43, 30.74], [3.35, 0.85, 48.63], [6.3, 0.71, 49.0], [0.96, 10.79, 48.12], [4.87, 10.84, 48.23], [6.43, 9.26, 47.85], [3.63, 9.14, 47.95], [6.84, 2.71, 46.32], [3.04, 2.62, 46.48], [6.75, 8.34, 46.28], [3.12, 8.35, 46.34], [1.07, 1.2, 46.45], [4.91, 3.72, 46.23], [4.99, 7.55, 46.22], [1.21, 8.78, 46.55], [5.07, 0.6, 46.46], [1.18, 4.3, 46.53], [6.51, 9.58, 44.94], [7.38, 6.63, 45.46], [2.62, 6.63, 45.47], [3.45, 9.59, 45.01], [4.89, 5.47, 44.88], [1.14, 10.96, 44.52], [4.97, 0.23, 44.56], [1.2, 5.34, 45.06], [3.51, 1.37, 44.27], [2.64, 4.05, 44.27], [7.31, 4.05, 44.27], [6.4, 1.38, 44.21], [3.12, 8.25, 42.76], [6.81, 8.25, 42.75], [2.92, 2.87, 42.83], [6.8, 2.95, 42.82], [4.96, 6.87, 42.93], [1.19, 9.52, 42.8], [1.19, 2.04, 42.83], [4.96, 3.44, 42.81], [1.2, 6.07, 42.97], [4.96, 10.17, 42.88], [2.64, 4.13, 41.46], [3.55, 1.38, 41.51], [6.41, 1.39, 41.47], [7.3, 4.15, 41.45], [1.24, 10.99, 41.06], [4.96, 5.5, 41.12], [1.19, 5.7, 41.13], [4.98, 11.08, 41.12], [7.33, 6.91, 40.71], [6.39, 9.57, 40.68], [3.54, 9.57, 40.67], [2.62, 6.91, 40.7], [6.97, 2.94, 39.28], [3.02, 2.93, 39.26], [6.95, 8.4, 39.27], [3.25, 8.31, 39.27], [1.21, 1.49, 39.28], [4.98, 4.14, 39.29], [4.97, 7.51, 39.27], [1.19, 8.97, 39.29], [4.95, 0.67, 39.28], [1.2, 4.83, 39.28], [6.42, 9.59, 37.9], [7.32, 6.91, 37.86], [2.61, 6.92, 37.86], [3.53, 9.59, 37.89], [4.97, 5.53, 37.51], [1.17, 10.99, 37.53], [4.97, 0.2, 37.42], [1.18, 5.68, 37.48], [3.57, 1.42, 37.04], [2.66, 4.15, 37.08], [7.3, 4.13, 37.11], [6.42, 1.39, 37.07], [3.08, 8.28, 35.78], [6.8, 8.29, 35.79], [2.93, 2.91, 35.68], [6.8, 2.95, 35.72], [4.95, 6.9, 35.68], [1.17, 9.54, 35.77], [1.21, 2.07, 35.7], [4.98, 3.48, 35.71], [1.17, 6.0, 35.61], [4.99, 10.15, 35.7], [2.74, 4.08, 34.19], [3.57, 1.44, 34.31], [6.43, 1.41, 34.31], [7.3, 4.04, 34.27], [1.24, 10.98, 34.06], [4.87, 5.65, 33.85], [1.15, 5.44, 33.57], [4.97, 0.23, 33.99], [7.29, 6.69, 33.26], [6.49, 9.58, 33.6], [3.41, 9.62, 33.62], [2.56, 6.74, 33.32], [7.01, 2.55, 32.12], [3.01, 2.79, 31.95], [6.82, 8.4, 32.22], [3.17, 8.38, 32.24], [1.31, 1.37, 32.19], [5.25, 4.27, 31.81], [4.91, 7.59, 32.37], [1.15, 8.82, 32.05], [5.02, 0.54, 32.16], [1.13, 4.44, 32.04], [6.27, 9.3, 30.73], [3.46, 9.47, 30.76], [1.45, 0.05, 30.48], [5.04, 0.1, 30.23], [3.58, 1.18, 30.04], [6.61, 0.98, 30.07]], "largest_force_eV_per_A": 0.009}, "notes_on_the_results": {"warnings": ["In the slab of Ca₂Nb₂O₇, the elements' potentials have shifted from the bulk's by amounts that differ by 0.36 eV, and their mean places its edges.", "Ca₂Nb₂O₇'s bare levels, and so the dipole, are those of its partly filled plane, and may be far from a real surface's. So may the line-up, where the crystals hardly bond.", "The joined cell has rearranged, moving an atom of Ge in GeSe by 1.5 Å, and another search could end elsewhere.", "The calculated cell of GeSe differs in shape from its measured one by over 5%, so the fit and the strains may not be the real crystal's.", "In the joined cell, through much of the slab of Ca₂Nb₂O₇, some distances between neighbours have changed by about 0.3 Å beyond any strain, so it may no longer have the structure that is named.", "The film is thin, and has vacuum above it, so one under an electrode could keep more polarisation. Where the cell is wide enough, it may have lost its field by splitting into columns that are polarised in opposite directions, in a pattern that depends on the cell and can differ between the joined cell and the film alone. The comparison with measurements had nearly rigid films, and doesn't test a freed one."]}, "run_times": ["structure search with the learned potential PET-MAD and D3 (190 atoms): 688 s on 16 vCPUs (AMD EPYC).", "r²SCAN+rVV10 potentials and edges of a bulk crystal in our DFT code, 2 runs (8 to 22 atoms): 7 to 12 s each on 16 vCPUs (AMD EPYC).", "HSE06 band edges of a bulk crystal in our DFT code (8 atoms): 10 s on 16 vCPUs (AMD EPYC).", "HSE06 band edges of a bulk crystal in our DFT code (22 atoms): 11 s on 60 vCPUs (AMD EPYC).", "r²SCAN+rVV10 relaxation of a slab in our DFT code, 3 runs (80 to 190 atoms): 94 to 908 s each on 16 vCPUs (AMD EPYC, Intel Xeon).", "r²SCAN+rVV10 single point of a slab in our DFT code, 3 runs (80 to 190 atoms): 75 to 699 s each on 16 vCPUs (AMD EPYC, Intel Xeon).", "r²SCAN+rVV10 single point of a slab in our DFT code, 5 runs (80 to 190 atoms): 113 to 513 s each on 16 vCPUs (Intel Xeon).", "potentials and band edges of a bulk crystal in our DFT code, in r²SCAN+rVV10, 2 runs (8 to 22 atoms): 8 to 29 s each on 16 vCPUs (AMD EPYC, Intel Xeon).", "r²SCAN+rVV10 relaxation of a slab in our DFT code, by its own optimiser, 2 runs (110 to 190 atoms): 75 to 412 s each on 32 vCPUs (AMD EPYC, Intel Xeon).", "HSE06 band edges of GeSe, at listed points and over the zone, in our DFT code (8 atoms): 22 s on 16 vCPUs (Intel Xeon).", "HSE06 band edges of Ca₂Nb₂O₇, at listed points and over the zone, in our DFT code (22 atoms): 20 s on 16 vCPUs (AMD EPYC)."]}